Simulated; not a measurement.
{"formula": "KSnCl2F", "space_group": "P2_1/m", "property": "Mössbauer parameters", "of": {"nucleus": "119Sn"}, "method": {"name": "r²SCAN+rVV10", "program": "dft", "known_error": "In our tests its isomer shifts missed 27 measured ones by 0.12 mm/s on average, and its splittings were typically a quarter off, and too large for tin(II)."}, "notes": ["The parameters are for atoms at rest. Velocities are for the γ ray of 23.87 keV. The splitting has the sign of eQVzz, for the excited level's tabulated quadrupole moment Q of −132 mb (Stone, IAEA, INDC(NDS)-0833, 2021).", "The isomer shift is against CaSnO₃ or SnO₂, from the density at the nucleus by a straight line that is fitted to the measured shifts of 27 sites. How well it ranks similar crystals hasn't been tested.", "Spin–orbit coupling is left out, which can move the gradients at and beside Sn. In our tests it moved some heavy elements' by next to nothing, and Bi's in Bi₂Se₃ by over half.", "The remaining notes are on the crystal's structure and ground state.", "The gap of a halide in r²SCAN+rVV10 is typically 25 to 35% too narrow, by our tests."], "structure": {"cell": {"a": 7.565, "b": 4.087, "c": 8.15, "beta": 107.07}, "sites": [["K", "2e", 0.1691, 0.25, 0.3736], ["Sn", "2e", 0.6425, 0.25, 0.1691], ["Cl", "2e", 0.1233, 0.25, 0.8745], ["Cl", "2e", 0.5326, 0.25, 0.6935], ["F", "2e", 0.8231, 0.25, 0.4114]], "relaxed_in": "r²SCAN+rVV10", "starting_structure": "a calculated one from the Alexandria database"}, "values": {"sites": {"Sn": {"isomer_shift_mm_per_s": 3.64, "quadrupole_splitting_mm_per_s": 1.57, "Vzz_1e21_V_per_m2": -18.8, "asymmetry": 0.18, "Vzz_axis": "towards a neighbouring F"}}}, "ground_state": {"method": "r²SCAN+rVV10", "program": "dft", "energy_above_hull_meV_per_atom": 0, "magnetic_order": "none"}, "notes_on_the_results": {"notes": ["By Löwdin's projections, Sn's valence shell holds 1.80 s and 1.39 p electrons, of which the p orbital along the axis of Vzz holds 0.50 electrons, and the two across it 0.45 each on average. These counts move charge from anions to cations, so they compare only between sites with like neighbours, and to about 0.03 electron. In our tests an imbalance of under 0.2 electron followed the gradient poorly. In a few test crystals an s electron was worth about +3.6 mm/s of shift, and a p electron −0.4."]}, "run_times": {"this_property": ["r²SCAN+rVV10 single point with electric field gradients (10 atoms, 168 k-points): 9 s on 16 vCPUs (Intel Xeon).", "r²SCAN+rVV10 single point (10 atoms, 168 k-points): 14 s on 16 vCPUs (Intel Xeon).", "Together these used 6.1 vCPU-minutes."]}}